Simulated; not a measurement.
{"formula": "TaPt3Al2", "space_group": "P4/mmm", "property": "relaxed structure and formation energy", "method": {"name": "r²SCAN", "program": "our DFT code", "known_error": "On alloys and other crystals with few anions or none in our tests, it missed measured formation enthalpies by 0.05 eV per atom and volumes by 1.5% on average. Its competing phases and elements may have used any of our builds. Put on one zero, their energies agreed within 0.13 meV per atom in nine of ten, but about one magnetic run in fifty ended in another state."}, "notes": ["The values with spin–orbit coupling rest on a further run, with no atom moved. All the others leave it out. In our tests on six compounds, our DFT code and VASP differed by 0.01 eV per atom on average in the coupling's effect on the formation energy.", "The hull is built from a list of measured and predicted phases of these elements, in the same method. Most of those were relaxed by a learned potential and then loosely by DFT, which in a few left the potential's cell as it was.", "In our tests the cohesive energies of 22 transition metals missed by 0.4 eV per atom on average, and a compound carries its elements' errors in proportion.", "The states at the Fermi level are averaged over about 0.1 eV.", "A label such as Pt1 counts that element's sites, in the structure's order.", "The formation energy is relative to bcc Ta, fcc Pt and fcc Al.", "Our list of phases has no other structure of this formula, so none was compared."], "values": {"formation_energy_eV_per_atom": -0.883, "energy_above_hull_meV_per_atom": 87, "cohesive_energy_eV_per_atom": 6.25, "band_gap_eV": 0.0, "states_at_fermi_level_per_eV_per_atom": 0.54, "unenhanced_sommerfeld_coefficient_mJ_per_K2_per_mol_of_atoms": 1.28, "density_g_per_cm3": 15.2, "volume_Å3_per_atom": 14.93, "magnetic_order": "none", "formation_energy_with_spin_orbit_eV_per_atom": -0.862, "band_gap_with_spin_orbit_eV": 0.0, "states_at_fermi_level_with_spin_orbit_per_eV_per_atom": 0.52, "dimensions_of_bonding": 3, "is_polar": false, "nearest_neighbours_Å": {"Pt–Al": 2.65, "Ta–Ta": 2.84}, "neighbours": {"Ta": "4 Ta at 2.84 Å and 8 Pt at 2.86 Å [cuboctahedron]", "Pt1": "8 Al at 2.69 Å and 4 Pt at 2.84 Å [cuboctahedron]", "Pt2": "4 Al at 2.65 Å, 4 Pt at 2.84 Å and 4 Ta at 2.86 Å [cuboctahedron]", "Al": "8 Pt (4 at 2.65 and 4 at 2.69 Å) and 4 Al at 2.84 Å [cuboctahedron]"}, "shortest_distances_of_other_pairs_Å": {"Ta–Al": 3.77}, "lowest_mixture_of_other_formulas": [{"formula": "PtAl", "space_group": "P2_13", "share_of_atoms": 0.667, "formation_energy_eV_per_atom": -1.11, "structure_is_from": "the Materials Project"}, {"formula": "TaPt", "space_group": "P4/mmm", "share_of_atoms": 0.333, "formation_energy_eV_per_atom": -0.69, "structure_is_by_analogy": true}], "energy_above_that_mixture_meV_per_atom": 87}, "structure": {"cell": {"a": 2.839, "c": 11.112}, "sites": [["Ta", "1a", 0, 0, 0], ["Pt", "1d", 0.5, 0.5, 0.5], ["Pt", "2h", 0.5, 0.5, 0.1834], ["Al", "2g", 0, 0, 0.3394]], "relaxed_in": "r²SCAN", "before_relaxation": {"source": "a calculated one from the Alexandria database", "space_group": "P4/mmm", "cell": {"a": 3.029, "c": 10.024}, "sites": [["Ta", "1a", 0, 0, 0], ["Pt", "1d", 0.5, 0.5, 0.5], ["Pt", "2h", 0.5, 0.5, 0.1913], ["Al", "2g", 0, 0, 0.3431]]}}, "notes_on_the_results": {"notes": ["DFT reaches this structure both by itself and after a learned potential has taken the relaxation's first steps. No distortion of lower symmetry was looked for, except any that an order of spins or orbitals brings, so the crystal may be unstable against one.", "No lower state came from starting with parallel or opposed spins."]}, "run_times": {"relaxation_and_ground_state": ["The learned potential PET-MAD, first guess at the structure, which DFT may not use (6 atoms): 11 s on 4 vCPUs (Intel Xeon).", "Our DFT code, r²SCAN single point, 12 runs: from 4 s (6 atoms, 392 k-points, spin-polarised, light settings) to 28 s (12 atoms, 196 k-points, spin-polarised, light settings) on 4 vCPUs, summing to 2.0 min.", "Our DFT code, r²SCAN relaxation, 3 runs (6 atoms): from 12 s (196 k-points, 3 steps) to 24 s (243 k-points, 10 steps) on 4 vCPUs (Intel Xeon), summing to 58 s.", "Our DFT code, r²SCAN relaxation (6 atoms, 972 k-points, 5 steps): 7 s on 16 vCPUs (AMD EPYC).", "Our DFT code, r²SCAN single point with band energies (6 atoms, 484 k-points, bands at 241 k-points): 14 s on 4 vCPUs (Intel Xeon).", "Our DFT code, r²SCAN single point with density of states (6 atoms, 200 k-points, 1,600-point k-mesh for the density of states): 6 s on 4 vCPUs (AMD EPYC).", "Our DFT code, r²SCAN+SOC single point with density of states (6 atoms, 200 k-points, 1,600-point k-mesh for the density of states): 6 s on 16 vCPUs (AMD EPYC).", "Together these used 17 vCPU-minutes."]}}